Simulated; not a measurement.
{"formula": "C27H20Br2O3", "space_group": "P1", "property": "effective masses", "method": {"name": "r²SCAN+rVV10 without spin–orbit coupling or phonons, as the bare bands' conductivity masses, averaged over each edge's carriers at 300 K", "program": "The DFT code and BoltzTraP2 26.3.1"}, "notes": ["A carrier's mass is the harmonic mean over directions.", "The distance to the next band is the least at one k-point, among the states within 0.1 eV of the edge.", "A density-of-states mass gives the effective density of states at 300 K, and can lie under the conductivity mass where a band isn't parabolic.", "Values are capped at 50 mₑ. A heavier mass is only rough, and the interpolation's noise can make it far too light.", "Coordinates of k are in the reciprocal axes of the conventional cell.", "The remaining notes are on the crystal's structure and ground state.", "In a crystal of molecules, the gap in r²SCAN+rVV10 was typically 35 to 45% narrower than by G₀W₀ in our tests."], "structure": {"cell": {"a": 8.077, "b": 8.312, "c": 8.962, "alpha": 95.34, "beta": 104.42, "gamma": 108.07}, "sites": [["C", "1a", 0, 0, 0], ["C", "1a", -0.0031, 0.6176, 0.8318], ["C", "1a", 0.0565, 0.5762, 0.1155], ["C", "1a", 0.0794, 0.6964, 0.7049], ["C", "1a", 0.1121, 0.9496, 0.2584], ["C", "1a", 0.1158, 0.9383, 0.1029], ["C", "1a", 0.1411, 0.6542, 0.9912], ["C", "1a", 0.1858, 0.8859, 0.7629], ["C", "1a", 0.1859, 0.4592, 0.3584], ["C", "1a", 0.1891, 0.5154, 0.2177], ["C", "1a", 0.239, 0.8553, 0.0511], ["C", "1a", 0.2968, 0.5814, 1.0018], ["C", "1a", 0.3178, 0.9363, 0.925], ["C", "1a", 0.3287, 0.408, 0.4327], ["C", "1a", 0.3301, 0.5196, 0.1523], ["C", "1a", 0.4702, 0.413, 0.3674], ["C", "1a", 0.4735, 0.4687, 0.2262], ["C", "1a", 0.5871, 0.2024, 0.7082], ["C", "1a", 0.6633, 0.0868, 0.6589], ["C", "1a", 0.6989, 0.3734, 0.7667], ["C", "1a", 0.8461, 0.1376, 0.667], ["C", "1a", 0.8747, 0.068, 0.2016], ["C", "1a", 0.8792, 0.0655, 0.0481], ["C", "1a", 0.8833, 0.4291, 0.775], ["C", "1a", 0.9367, 0.6633, 0.548], ["C", "1a", 0.9555, 0.3087, 0.7252], ["C", "1a", 0.9914, 0.0129, 0.3087], ["H", "1a", -0.0086, 0.0194, 0.4297], ["H", "1a", 0.0027, 1.0002, 0.88], ["H", "1a", 0.0982, 0.3472, 0.7298], ["H", "1a", 0.0744, 0.4541, 0.4065], ["H", "1a", 0.1825, 0.6393, 0.6932], ["H", "1a", 0.2045, 0.9072, 0.3425], ["H", "1a", 0.3312, 0.3628, 0.5426], ["H", "1a", 0.3537, 0.8733, 0.1544], ["H", "1a", 0.3724, 0.0764, 0.9585], ["H", "1a", 0.4303, 0.8919, 0.9165], ["H", "1a", 0.444, 0.1608, 0.7017], ["H", "1a", 0.5792, 0.373, 0.4303], ["H", "1a", 0.5842, 0.4742, 0.1763], ["H", "1a", 0.641, 0.4648, 0.8071], ["H", "1a", 0.7913, 0.1144, 0.9672], ["H", "1a", 0.8303, 0.7148, 0.5593], ["H", "1a", 0.8719, 0.5256, 0.5018], ["H", "1a", 0.9028, 0.6825, 0.8518], ["H", "1a", 0.9035, 0.0457, 0.6285], ["H", "1a", 0.997, 0.7233, 0.4621], ["O", "1a", 0.1689, 0.993, 0.6814], ["O", "1a", 0.3799, 0.5786, 0.9064], ["O", "1a", 0.9069, 0.5664, 0.1254], ["Br", "1a", 0.5164, 0.8512, 0.5778], ["Br", "1a", 0.7075, 0.1555, 0.2666]], "relaxed_in": "r²SCAN+rVV10", "starting_structure": "a measured one from the Crystallography Open Database"}, "values": {"electron_mass_mₑ": "over 50", "electron_masses_by_direction_mₑ": {"at 4° from c": 32, "at 9° from [1−10]": "over 50", "at 18° from [110]": "over 50"}, "electron_density_of_states_mass_mₑ": 17, "effective_density_of_conduction_states_at_300_K_per_cm3": 1.7e+21, "conduction_bottom_at": "zone-boundary point k = (0.5, 0, 0)", "distance_to_the_next_conduction_band_eV": 0.38, "hole_mass_mₑ": 15, "hole_masses_by_direction_mₑ": {"at 14° from [110]": 9.2, "at 16° from [1−10]": 12, "at 2° from the normal to the ab plane": "over 50"}, "hole_density_of_states_mass_mₑ": 10, "effective_density_of_valence_states_at_300_K_per_cm3": 8.3e+20, "valence_top_at": "near k = (0.52, 0.07, −0.32)", "distance_to_the_next_valence_band_eV": 0.03}, "ground_state": {"method": "r²SCAN+rVV10", "program": "dft", "energy_above_hull_meV_per_atom": 210, "magnetic_order": "none"}, "notes_on_the_results": {"notes": ["Electrons, whose edge lies at the zone-boundary point k = (0.5, 0, 0): 32.2 mₑ at 4° from c, 89 at 9° from [1−10] and 260 at 18° from [110], with a harmonic mean of 65. Their density-of-states mass, with all bands and valleys, is 16.8 mₑ. At the edge's own wavevector, the next band lies 0.41 eV higher. Among the states within 0.1 eV of the edge, that vertical distance falls to about 0.38 eV.", "The valence band comes within 0.02 eV of its top at the zone-boundary point k = (0.5, 0, 0) too.", "Holes, whose edge lies at a point near k = (0.52, 0.07, −0.32): 9.23 mₑ at 14° from [110], 12.0 at 16° from [1−10] and 94 at 2° from the normal to the ab plane, with a harmonic mean of 14.8. Their band comes within 0.02 eV of that edge at the zone-boundary point k = (0.5, 0, 0), where the gap counts as direct. Their density-of-states mass, with all bands and valleys, is 10.3 mₑ. At the edge's own wavevector, the next band lies 0.09 eV lower. Among the states within 0.1 eV of the edge, that vertical distance falls to about 0.03 eV.", "The remaining notes are on the crystal's structure and ground state.", "Its volume ends 6% smaller than in the measured structure from which it began. The calculation leaves out thermal and zero-point expansion."], "on_the_method": {"known_error": "We have no test on crystals of molecules or on bands as narrow as its electrons' and holes', whose masses depend strongly on the functional, and whose real carriers often hop as small polarons."}}, "run_times": {"this_property": ["r²SCAN+rVV10 single point with band energies, 5 runs (52 atoms, 18 k-points): from 16 s (bands at 61 k-points) to 2.3 min (bands at 320 k-points) on 16 vCPUs, summing to 4.5 min.", "BoltzTraP2, band interpolation and Boltzmann transport (52 atoms, 6 bands, 110 irreducible k-points): 2 s on 4 vCPUs (AMD EPYC).", "Together these used 73 vCPU-minutes."]}}